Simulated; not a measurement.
{"formula": "NiCu", "space_group": "I4_1/amd", "property": "optical response and colour of a metal", "method": {"name": "r²SCAN", "program": "dft", "known_error": "In our tests on 21 metals, its reflectance near 633 nm missed the measured one by 4 percentage points in the median, but by 19 to 28 in copper, TiN and AuAl₂, and in an earlier test by 38 in VN."}, "notes": ["The spectrum is that of independent particles, without local fields or spin–orbit coupling. The free electrons' damping isn't calculated, but taken as 0.1 eV. The transitions between bands are smeared by 0.1 eV, and their lifetimes, which would smooth peaks and dips, are left out.", "A reflectance is a flat surface's at normal incidence, and the colour is that of its mirror reflection in daylight. They and ε are means over polarisations. The film is free-standing and has that mean ε, and the sunlight is AM1.5G. The sphere is far smaller than the wavelength, and a value for a range is a mean over photon energy.", "r²SCAN puts the filled d bands of Cu too high, so any transitions from them begin too low, in a true metal by some tenths of an eV. These are the figures of the magnetic order that is given, and can change much with that order. The plasma energy and colour can be far off if the moments are false.", "The lowest plasmon is taken as the first energy at which ε₁ rises through zero with an ε₂ under 2, or under 5 if that zero is sharp. The strongest peak of energy loss can lie far higher.", "The remaining notes are on the crystal's structure and ground state.", "r²SCAN can give a metal moments that are too large, or that the real one lacks, and can choose the wrong order."], "caution": "The crystal's structure or ground state is in some doubt; see the notes after the results.", "structure": {"origin_choice": 2, "cell": {"a": 3.544, "c": 6.956}, "sites": [["Ni", "4a", 0, 0.75, 0.125], ["Cu", "4b", 0, 0.25, 0.375]], "relaxed_in": "r²SCAN", "starting_structure": "a calculated one from the Alexandria database"}, "values": {"unscreened_plasma_energy_of_free_electrons_eV": 5.89, "least_unscreened_plasma_energy_over_polarisations_eV": 5.75, "polarisation_of_plasmon_and_onset": "none, as they are those of the mean ε", "lowest_plasmon_eV": 4.88, "interband_onset_eV": null, "width_of_clear_window_above_plasmon_eV": 0.0, "reflectance_percent": {"450 nm": 60, "550 nm": 63, "633 nm": 68, "650 nm": 68}, "permittivity_at_633_nm": {"ε1": -12, "ε2": 18}, "interband_ε2": {"0.5 eV": 49, "0.75 eV": 28, "1 eV": 30, "1.25 eV": 46, "1.5 eV": 29, "2 eV": 17, "3 eV": 10, "5 eV": 4.2}, "plasmonic_quality_−ε1/ε2_at_633_nm": 0.67, "colour_CIELAB": {"L*": 84, "a*": 2, "b*": 3, "C*": 4}, "sunlight_absorbed_by_an_opaque_piece_percent": 31, "daylight_through_a_10_nm_film_percent": 25, "width_of_hyperbolic_range_eV": 0.0, "absorption_of_a_small_sphere_in_water_um2_per_um3": {"400 to 700 nm": 18, "700 to 1350 nm": 3.7}, "mean_interband_ε2_from_800_to_2500_nm": 35}, "ground_state": {"method": "r²SCAN", "program": "dft", "energy_above_hull_meV_per_atom": 62, "magnetic_order": "ferromagnetic", "kind_of_order_is_decided_in_this_method": false}, "notes_on_the_results": {"notes": ["The free electrons' plasma energy is 5.89 eV (6.0 across c and 5.8 along c). With the transitions between bands, the lowest plasmon lies at 4.88 eV, where the mean ε₁ rises through zero and ε₂, with the free electrons' part, is 3.7. With such a loss a zero counts only if its width is under a fifth of its energy, and this one's width is 0.74 eV. By axis, the lowest plasmons are: 4.88 eV across c and 4.88 eV (a zero at 0.98 eV is too damped) along c.", "Up to 8 eV, the mean ε₂ of the transitions between bands has local peaks of 46 at 1.3 eV and 8.1 at 5.6 eV. It is already over 1 at 0.3 eV, the lowest energy that is looked at, so no onset is given. It is over 1 at the plasmon, so no clear window, in which it would stay under 1, opens there.", "Between 0.5 and 5 eV, a small sphere of it in water absorbs with its most prominent peak at 4.58 eV, where its cross-section for each volume is 99 μm² per μm³ and ε is −1.9 + 4.4i. The sphere's plasmon needs ε₁ near −3.5 and a small ε₂.", "From 0.98 eV to 1.25 eV, ε₁ is negative for one polarisation and positive for another, and that is the widest of several such stretches. But to count as hyperbolic it has to be larger in size than ε₂ in both, and no such range is 0.05 eV wide. Within that stretch it comes nearest at 1.12 eV, where ε is −16 + 37i across c and 13 + 44i along c.", "The remaining notes are on the crystal's structure and ground state.", "Another structure of this formula, one from the Materials Project in space group R-3m, lies 23 meV per atom below the crystal.", "The magnetic order is undecided, since the lowest states are too close to rank with confidence."]}, "run_times": {"this_property": ["r²SCAN single point with independent-particle optics (4 atoms, 4,800 k-points, 26 empty bands, spin-polarised): 15 min on 4 vCPUs (AMD EPYC)."]}}